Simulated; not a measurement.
{"material": "amorphous SiO₂/largely crystalline HfO₂ with an oxide layer of Ba, at 3.6×10¹⁴ cations/cm²", "family": "thinner and thicker dipole layers between amorphous silica and largely crystalline hafnia", "design": {"dopant": "Ba", "codopant": null, "share": 50, "cations": 4}, "added_cations_1e14_per_cm2": {"Ba": 3.63}, "method": "Learned potentials made this structure. NEP89 quenched the two films, and PET-MAD relaxed them, and then, with every mass set to 25 u, melted the middle of the stack at 5000 K, held it at 3200 K for 4.5 ps, cooled it to 1400 K in 9 ps and then to 100 K, and relaxed it. r²SCAN at 500 eV (PAW, Γ point, dipole correction) then relaxed it for up to 12 steps, towards 0.12 eV/Å. Atoms tagged 0 stayed where the potentials put them, and those tagged 2 moved as one body. The undoped stacks' and crystalline oxides' values were calculated beforehand in the DFT code, with the same PAW files. A threshold shift is the vacuum step of a blank, which is the same stack with a layer of HfO₂, less this stack's. The blank's layer has as many cations as this one. What HSE06 adds to the blank is taken from a blank with eight. No cell was tested for whether bonds still join the silica to the hafnia.", "check_against_measurements": "At this dose the method failed its check. With La, Al and Y, mean shifts from the blank were 0.165 V off, where predicting no shift gives 0.166, though the three came out in the measured order. From the stack with no layer, which wasn't the check's zero, they were 0.05 V off. The measured values were interpolated or scaled from other doses, and the other elements and quantities are unchecked at this one. No measured shift was compared for Ba.", "limits": "There is no silicon channel, gate metal or fixed charge, and the layer was put at the interface by hand. The potentials have no explicit long-range electrostatics. PET-MAD's energies favour large dipoles more than r²SCAN's do, so it probably exaggerates differences between layers. The slab's free faces can set its gap. The melt's height is fixed by an assumed volume for each oxide, which the added thickness mostly repeats.", "note": "This is one small glass. Its step scatters from glass to glass by 0.6 to 1.2 V, depending on the layer, so only the mean of many is a prediction. A state's shares are as the DFT code divides it among the atoms, and another division would give other shares.", "zero_of_the_shifts": "The blank only adds HfO₂ to HfO₂, which should shift nothing, yet its vacuum step lies 0.21 ± 0.05 V from that of the stack with no layer, for an unknown cause. So the zero of these shifts is unsure by about that much, and those from the blank were mostly more negative than the measured ones.", "threshold_shift_of_all_cells_V": {"mean": -0.871, "standard_error": 0.087, "cells": 127, "mean_from_the_stack_with_no_layer": -0.658}, "r2SCAN": {"vacuum_step_hafnia_less_silica_eV": -1.818, "slab_gap_eV": 3.601, "highest_filled_state_shares": {"Si": 0.04, "O": 0.95, "Hf": 0.0, "Ba": 0.01}, "lowest_empty_state_shares": {"Si": 0.0, "O": 0.4, "Hf": 0.6, "Ba": 0.0}, "threshold_shift_V": -0.397, "largest_force_left_eV_per_angstrom": 0.247, "dopants": {"Ba": {"effective_coordination_number": 5.1, "oxygen_bond_angstrom": 2.668, "share_of_its_oxygens_on_Si": 0.65, "share_of_its_oxygens_on_Hf": 0.55}}, "Si_O_Si_bridges": 43, "oxygens_on_one_Si": 10, "O_O_bonds": 0}, "structure_from_the_learned_potentials": {"cell_angstrom": [10.5, 10.5, 28.0], "elements": "Si O Si Si Si O O Si O O Si O O O O O Si O Si O O O O Si O Si Si O O O O Si O O O Si Si Si O O O Si Si Si Si O Si O O O O O O Si O O Si O O O O O O O O O Si O O Si O O Hf Hf O O O O Hf O Hf O O O O O O O Hf O O O O Hf Hf O O O Hf Hf O O Hf Hf O O O Hf O O O O O O O Hf Hf O Hf O O O O O O O O Hf O Hf O Hf Hf O O Hf O Hf O Hf O Hf Hf O Ba O O Ba O Ba O Ba", "tags": "00010100000110000111010101100011010000111011011010101100001101001110101121222121112211121121222212212221221122112221221111221112121121122122111111111111", "positions_angstrom": [[4.517, 4.554, 6.088], [3.075, 4.313, 6.781], [4.161, 9.939, 6.105], [7.782, 7.794, 12.054], [8.043, 7.101, 6.17], [4.232, 0.526, 10.148], [4.951, 3.144, 5.431], [3.866, 0.668, 8.586], [1.1, 3.578, 8.448], [8.564, 9.489, 8.536], [5.426, 1.963, 6.448], [7.474, 1.026, 10.258], [8.509, 2.525, 12.208], [9.339, 2.092, 8.176], [1.422, 2.11, 6.34], [8.844, 5.83, 5.574], [1.598, 0.598, 6.921], [6.62, 8.331, 13.004], [3.39, 0.543, 11.53], [7.948, 8.919, 10.884], [9.036, 8.365, 6.232], [5.078, 5.062, 11.803], [6.899, 2.22, 7.014], [0.102, 8.352, 13.487], [2.257, 0.732, 8.4], [6.321, 5.256, 10.867], [8.44, 10.174, 10.028], [7.51, 6.721, 7.668], [4.508, 1.939, 7.802], [8.569, 0.456, 6.279], [0.434, 1.912, 12.28], [0.416, 0.375, 11.765], [5.689, 4.797, 7.195], [1.844, 4.83, 17.213], [2.621, 10.382, 5.886], [6.006, 6.187, 7.967], [9.541, 4.578, 6.29], [8.461, 1.982, 6.795], [4.964, 1.17, 14.332], [5.78, 6.027, 9.521], [9.908, 0.157, 10.53], [9.264, 9.726, 7.069], [4.773, 2.378, 13.201], [3.858, 10.462, 14.225], [1.624, 3.633, 6.895], [1.897, 0.068, 11.219], [7.242, 2.373, 11.176], [5.227, 0.574, 5.633], [7.472, 6.303, 11.438], [0.638, 4.596, 6.03], [1.43, 7.598, 13.028], [5.017, 7.252, 7.246], [6.108, 2.164, 12.322], [5.519, 4.642, 15.029], [9.304, 4.631, 7.923], [4.519, 5.859, 5.097], [5.155, 7.275, 5.62], [0.322, 10.137, 7.114], [9.191, 7.692, 12.915], [3.982, 9.978, 12.635], [6.736, 7.377, 5.236], [0.005, 8.206, 15.118], [4.384, 8.617, 5.198], [4.37, 9.854, 7.744], [10.495, 9.957, 13.039], [9.914, 3.552, 10.377], [9.995, 3.222, 11.957], [8.979, 3.137, 5.773], [5.256, 7.818, 17.184], [10.008, 3.449, 8.808], [3.535, 2.017, 12.215], [10.306, 4.411, 12.9], [3.678, 2.847, 21.383], [1.847, 6.394, 18.764], [8.921, 1.436, 20.898], [3.68, 1.475, 22.857], [1.93, 3.965, 21.081], [3.892, 0.004, 18.524], [0.179, 2.85, 21.378], [8.955, 4.988, 17.18], [3.598, 3.771, 17.676], [5.407, 2.54, 17.405], [5.426, 1.436, 20.897], [3.676, 6.734, 22.828], [0.248, 3.012, 15.585], [1.922, 7.646, 17.114], [2.1, 2.252, 17.236], [1.933, 9.221, 21.069], [5.428, 6.698, 18.796], [4.78, 4.84, 16.479], [7.178, 4.295, 22.902], [0.125, 5.301, 19.008], [3.675, 4.292, 22.903], [0.181, 8.105, 21.349], [5.426, 5.443, 22.467], [8.926, 3.962, 21.086], [8.786, 2.412, 17.297], [3.684, 9.531, 22.887], [8.931, 0.18, 22.475], [0.151, 8.913, 17.075], [5.426, 3.963, 21.091], [0.18, 4.295, 22.896], [7.181, 8.101, 21.353], [3.568, 8.877, 17.269], [0.177, 6.735, 22.821], [5.424, 6.69, 20.875], [6.91, 5.347, 18.546], [8.876, 6.539, 18.721], [5.435, 9.219, 21.072], [1.93, 6.694, 20.871], [4.112, 9.299, 15.288], [5.736, 6.073, 14.433], [7.175, 1.477, 22.859], [0.182, 9.532, 22.887], [0.18, 1.476, 22.848], [8.876, 1.095, 18.826], [3.682, 8.102, 21.351], [7.175, 6.735, 22.83], [7.207, 3.731, 17.45], [3.58, 7.87, 19.194], [8.96, 7.886, 17.298], [7.2, 2.607, 19.296], [8.922, 6.691, 20.872], [7.185, 9.532, 22.892], [3.605, 2.481, 19.301], [3.746, 5.316, 18.925], [0.062, 10.483, 18.7], [1.93, 5.443, 22.46], [0.242, 7.813, 19.148], [7.175, 2.848, 21.384], [0.237, 2.512, 19.175], [5.54, 1.186, 18.844], [8.928, 5.442, 22.462], [2.395, 0.642, 14.343], [7.158, 7.72, 19.321], [5.433, 0.18, 22.476], [1.934, 1.438, 20.896], [0.054, 3.786, 17.552], [8.93, 9.22, 21.07], [1.934, 0.181, 22.473], [1.909, 10.237, 17.018], [1.952, 0.993, 18.804], [1.123, 1.222, 15.695], [9.992, 0.158, 16.025], [7.208, 7.831, 15.381], [4.524, 3.687, 14.109], [6.996, 3.78, 10.417], [8.2, 1.665, 14.662], [6.892, 3.798, 15.407], [1.145, 5.493, 14.52], [7.18, 0.148, 18.404], [4.243, 7.238, 12.666]]}, "structure_after_r2SCAN": {"cell_angstrom": [10.5, 10.5, 28.0], "elements": "Si O Si Si Si O O Si O O Si O O O O O Si O Si O O O O Si O Si Si O O O O Si O O O Si Si Si O O O Si Si Si Si O Si O O O O O O Si O O Si O O O O O O O O O Si O O Si O O Hf Hf O O O O Hf O Hf O O O O O O O Hf O O O O Hf Hf O O O Hf Hf O O Hf Hf O O O Hf O O O O O O O Hf Hf O Hf O O O O O O O O Hf O Hf O Hf Hf O O Hf O Hf O Hf O Hf Hf O Ba O O Ba O Ba O Ba", "tags": "00010100000110000111010101100011010000111011011010101100001101001110101121222121112211121121222212212221221122112221221111221112121121122122111111111111", "positions_angstrom": [[4.517, 4.554, 6.088], [3.075, 4.313, 6.781], [4.161, 9.939, 6.105], [7.728, 7.651, 11.901], [8.043, 7.101, 6.17], [4.13, 0.318, 10.15], [4.951, 3.144, 5.431], [3.866, 0.668, 8.586], [1.1, 3.578, 8.448], [8.564, 9.489, 8.536], [5.426, 1.963, 6.448], [7.381, 0.962, 10.187], [8.351, 2.511, 12.168], [9.339, 2.092, 8.176], [1.422, 2.11, 6.34], [8.844, 5.83, 5.574], [1.598, 0.598, 6.921], [6.564, 7.908, 12.966], [3.193, 0.33, 11.48], [7.53, 8.83, 10.764], [9.036, 8.365, 6.232], [5.286, 4.988, 11.833], [6.899, 2.22, 7.014], [-0.008, 8.189, 13.432], [2.257, 0.732, 8.4], [6.416, 5.178, 10.775], [8.261, 10.053, 10.041], [7.51, 6.721, 7.668], [4.508, 1.939, 7.802], [8.569, 0.456, 6.279], [0.261, 1.782, 12.302], [0.277, 0.232, 11.87], [5.689, 4.797, 7.195], [0.99, 4.427, 17.176], [2.621, 10.382, 5.886], [6.006, 6.187, 7.967], [9.541, 4.578, 6.29], [8.461, 1.982, 6.795], [4.778, 1.107, 14.185], [5.733, 6.01, 9.518], [9.65, -0.122, 10.8], [9.264, 9.726, 7.069], [4.539, 2.256, 12.981], [3.565, 10.469, 14.305], [1.624, 3.633, 6.895], [1.687, -0.106, 11.156], [7.137, 2.317, 11.078], [5.227, 0.574, 5.633], [7.656, 6.158, 11.218], [0.638, 4.596, 6.03], [1.381, 7.494, 13.082], [5.017, 7.252, 7.246], [5.92, 2.082, 12.151], [4.69, 4.486, 14.915], [9.304, 4.631, 7.923], [4.519, 5.859, 5.097], [5.155, 7.275, 5.62], [0.322, 10.137, 7.114], [9.24, 7.806, 12.482], [3.666, 9.855, 12.73], [6.736, 7.377, 5.236], [-0.374, 7.841, 14.973], [4.384, 8.617, 5.198], [4.37, 9.854, 7.744], [10.571, 9.902, 13.29], [9.902, 3.487, 10.384], [9.887, 3.143, 11.974], [8.979, 3.137, 5.773], [4.398, 7.325, 17.096], [10.008, 3.449, 8.808], [3.302, 1.841, 12.035], [10.25, 4.311, 12.928], [2.861, 2.349, 21.33], [1.05, 5.961, 18.699], [8.104, 0.938, 20.845], [2.863, 0.976, 22.805], [1.114, 3.467, 21.028], [3.079, -0.412, 18.505], [-0.638, 2.352, 21.326], [8.156, 4.507, 17.222], [2.745, 3.335, 17.563], [4.59, 2.219, 17.353], [4.61, 0.938, 20.844], [2.859, 6.236, 22.776], [-0.534, 2.496, 15.488], [1.201, 7.25, 17.081], [1.213, 1.843, 17.181], [1.116, 8.723, 21.016], [4.617, 6.296, 18.761], [3.491, 4.329, 16.019], [6.362, 3.797, 22.849], [-0.658, 4.837, 18.974], [2.858, 3.794, 22.851], [-0.635, 7.607, 21.297], [4.61, 4.945, 22.414], [8.11, 3.464, 21.034], [7.99, 1.939, 17.224], [2.868, 9.033, 22.835], [8.115, -0.318, 22.422], [-0.585, 8.509, 16.896], [4.61, 3.464, 21.039], [-0.636, 3.797, 22.843], [6.364, 7.603, 21.301], [2.828, 8.515, 17.221], [-0.639, 6.236, 22.768], [4.607, 6.192, 20.822], [5.978, 4.88, 18.442], [8.143, 6.119, 18.635], [4.619, 8.721, 21.019], [1.114, 6.196, 20.818], [3.788, 9.357, 15.447], [4.796, 6.006, 14.517], [6.359, 0.979, 22.806], [-0.634, 9.034, 22.835], [-0.636, 0.978, 22.796], [8.051, 0.631, 18.756], [2.866, 7.604, 21.298], [6.359, 6.237, 22.777], [6.439, 3.307, 17.413], [2.792, 7.462, 19.155], [8.279, 7.372, 17.095], [6.395, 2.137, 19.248], [8.106, 6.193, 20.819], [6.368, 9.034, 22.84], [2.779, 2.038, 19.233], [2.966, 4.896, 18.778], [-0.75, 10.034, 18.555], [1.113, 4.945, 22.407], [-0.585, 7.342, 19.101], [6.359, 2.35, 21.332], [-0.596, 2.04, 19.133], [4.71, 0.812, 18.772], [8.111, 4.944, 22.409], [2.195, 0.772, 14.518], [6.394, 7.266, 19.234], [4.617, -0.318, 22.423], [1.118, 0.94, 20.843], [-0.723, 3.308, 17.486], [8.114, 8.722, 21.017], [1.117, -0.318, 22.421], [1.168, 9.837, 16.863], [1.119, 0.56, 18.718], [0.44, 0.771, 15.462], [9.256, -0.299, 15.851], [6.325, 7.836, 15.438], [4.082, 3.597, 13.686], [6.967, 3.687, 10.243], [7.633, 1.552, 14.552], [6.041, 3.71, 15.462], [1.161, 5.331, 14.602], [6.327, -0.27, 18.296], [4.039, 7.073, 12.294]]}, "run_times": ["melt and quench of 2 cells with the learned potential PET-MAD, 64 runs (152 atoms): 2,449 to 5,325 s each on 4 vCPUs (AMD EPYC, Intel Xeon).", "r²SCAN relaxation, 127 runs (152 atoms): 85 to 1,193 s each on 16 vCPUs (AMD EPYC, Intel Xeon).", "HSE06 single point, 4 runs (152 atoms): 328 to 542 s each on 16 vCPUs (AMD EPYC)."]}